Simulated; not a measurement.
{"property": "binding energies and charge levels of a defect pair", "host": "zinc-blende GaP", "formula": "GaP", "space_group": "F-43m", "defect": "a vacancy of Ga next to a vacancy of P", "symbol": "v_Ga–v_P", "method": "The defects' values and the gaps are calculated by DFT, and not measured. The main ones are the hybrid HSE06's, with r²SCAN's beside them where those were obtained. The program is the DFT code (and for some runs version 0.2.0), a plane-wave PAW code, at 420 eV, with one mean-value k-point in each supercell. In every functional the cell is held at r²SCAN's lattice, and the host's sites and the distances between them are r²SCAN's. At each charge r²SCAN relaxed many starts in the small cell (sites, bonds made or broken, spins and random moves), and the best of those in the main cell. HSE06 then relaxed the best few at the charges that might be stable, with further starts where a carrier might settle on one atom. In the main cell the lowest states' energies add r²SCAN's change from that k-point to a 2×2×2 mesh. Charged cells have Kumagai and Oba's correction (Phys. Rev. B 89, 195205), by our own code, with the static permittivity. Band edges are the perfect crystal's in the same functional, a hybrid's from a coarse mesh plus r²SCAN's change to a fine one, and they aren't shifted to the measured gap. As a check of the size, r²SCAN's lowest structures were relaxed again in the large cell. There is no spin–orbit coupling, dispersion term or vibrational energy. Each run's spin is collinear and fixed. Open shells with no net spin were tried only on dangling bonds in a covalent crystal, or where some moments had turned over by themselves. Holes on separate anions were mostly tried only with parallel spins, so their net spin is undecided.", "known_error": "Against 60 measured levels of pairs, most of them in Si and none a deep one in an oxide, this method's HSE06 missed by 0.09 eV on average and by at most 0.42, so close levels or spins may be in the wrong order, and 14 of the 60 came out metastable or at or beyond a band's edge. Against 18 measured binding energies HSE06 missed by 0.21 eV on average and by at most 0.74, nearly always binding too strongly. Other functionals' values weren't checked against measurements. Levels in wide-gap oxides and nitrides are probably less sure, since they move with the share of exact exchange. The large cell moved about 95% of r²SCAN's levels and bindings by 0.09 eV or less, though it tends to move a layered host's further. Searching 61 defects again, with three times the random moves, found a lower state in HSE06 for 5 of them, by 0.2 to 0.5 eV, and at 7 of 183 stable charges.", "definitions": "The two parts are nearest neighbours of their kinds of site, and an interstitial lies beside its partner or on an atom beside it. A binding energy is the separate parts' energy less the pair's, so it's positive where they attract. At a fixed charge the parts share it in the cheapest way that their counted states allow, which may leave a hole (h⁺) or an electron (e⁻) to the crystal. At a given Fermi level each has its own stable charge, and electrons come and go at that level. A neutral defect is the lowest of its neutral state and its charged ones with their carriers given to the crystal, at the band's edge or self-trapped. Each charge has the lowest sites, shape and spin that were found for it, so a level may join states on unlike sites. Levels are thermodynamic. Stable charges, structures and unlabelled values are HSE06's. A level at or just beyond an edge is of a localised state, and may lie inside the real gap, above all where HSE06's is too narrow. Another functional's values are for the same charges, from its own valence band, and may lie outside its own gap. They're left out where no such state was obtained in it, or its lowest isn't counted. A state isn't counted if a carrier has over 30% of its weight spread on the far half of the atoms, so shallow, hydrogen-like levels are missing, and such a donor or acceptor shows as charged across the gap. Nor is one in which the host breaks down at an extreme charge, by joining its anions with more holes than the parts bring or by further atoms leaving their sites, though most that have a milder charge's shape do count, as do most pairs with v_O at +2. Such states weren't searched in full. A state's energy is its cell's less the perfect cell's, with its electrons exchanged at the valence band's top and no reservoir for its atoms. Its nearest atoms are in Å from its middle. An atom's moment is the spin in its share of the cell, which can be a neighbour's dangling bond's. A small v is a vacancy.", "notes_with_values_in_HSE06_unless_they_name_another_method": ["Some of these results are doubtful; see the notes after them."], "band_gap_eV": {"HSE06": 2.24, "r2SCAN": 1.84}, "binding_energies": {"at_fixed_charge": [{"reaction": "v_Ga(0) + v_P(+2) → v_Ga–v_P(+2)", "binding_eV": {"HSE06": 2.2, "r2SCAN": 2.03, "r2SCAN_in_the_large_cell": 2.01}}, {"reaction": "v_Ga(0) + v_P(+1) → v_Ga–v_P(+1)", "binding_eV": {"HSE06": 2.22, "r2SCAN": 1.98, "r2SCAN_in_the_large_cell": 1.95}}, {"reaction": "v_Ga(-1) + v_P(+1) → v_Ga–v_P(0)", "binding_eV": {"HSE06": 2.46, "r2SCAN": 2.17, "r2SCAN_in_the_large_cell": 2.1}}, {"reaction": "v_Ga(-3) + v_P(+1) → v_Ga–v_P(-2)", "binding_eV": {"HSE06": 2.34, "r2SCAN": 2.29, "r2SCAN_in_the_large_cell": 2.28}}, {"reaction": "v_Ga(-2) + v_P(-1) → v_Ga–v_P(-3)", "binding_eV": {"HSE06": 1.53, "r2SCAN": 1.48, "r2SCAN_in_the_large_cell": 1.48}}, {"reaction": "v_Ga(-3) + v_P(-1) → v_Ga–v_P(-4)", "binding_eV": {"HSE06": 0.5, "r2SCAN": 0.54, "r2SCAN_in_the_large_cell": 0.54}}], "by_fermi_level_in_HSE06": [{"fermi_level": "the valence band's top", "reaction": "v_Ga(0) + v_P(+3) + e⁻ → v_Ga–v_P(+2)", "doubt": "Undecided, since in HSE06 it would move by -1.2 eV with the rearranged states that aren't counted.", "binding_eV": {"HSE06": 1.94}}, {"fermi_level": "mid-gap", "reaction": "v_Ga(-3) + v_P(+1) → v_Ga–v_P(-2)", "binding_eV": {"HSE06": 2.34}}, {"fermi_level": "the conduction band's bottom", "reaction": "v_Ga(-3) + v_P(-3) → v_Ga–v_P(-4) + 2 e⁻", "binding_eV": {"HSE06": 0.18}}], "between_neutral_defects_in_HSE06": {"binding_eV": {"HSE06": 3.18}, "with_their_carriers_in_the_crystal": []}}, "stable_charges_in_HSE06": [2, 1, 0, -2, -3, -4], "charge_transition_levels": [{"transition": "(+2/+1)", "above_valence_band_eV": {"HSE06": 0.06, "r2SCAN": -0.11, "r2SCAN_in_the_large_cell": -0.1}, "below_conduction_band_in_HSE06_eV": 2.18}, {"transition": "(+1/0)", "above_valence_band_eV": {"HSE06": 0.35, "r2SCAN": 0.18, "r2SCAN_in_the_large_cell": 0.2}, "below_conduction_band_in_HSE06_eV": 1.89}, {"transition": "(0/-2)", "above_valence_band_eV": {"HSE06": 1.0, "r2SCAN": 0.69, "r2SCAN_in_the_large_cell": 0.67}, "below_conduction_band_in_HSE06_eV": 1.24}, {"transition": "(-2/-3)", "above_valence_band_eV": {"HSE06": 2.01, "r2SCAN": 1.66, "r2SCAN_in_the_large_cell": 1.64}, "below_conduction_band_in_HSE06_eV": 0.23}, {"transition": "(-3/-4)", "above_valence_band_eV": {"HSE06": 2.14, "r2SCAN": 1.84, "r2SCAN_in_the_large_cell": 1.84}, "below_conduction_band_in_HSE06_eV": 0.1}], "levels_of_metastable_charges_between": [{"transition": "(0/-1)", "above_valence_band_eV": {"HSE06": 1.18, "r2SCAN": 0.76}, "below_conduction_band_in_HSE06_eV": 1.05}, {"transition": "(-1/-2)", "above_valence_band_eV": {"HSE06": 0.81, "r2SCAN": 0.62}, "below_conduction_band_in_HSE06_eV": 1.43}], "parts_alone": {"v_Ga": {"stable_charges_in_HSE06": [0, -1, -2, -3], "charge_transition_levels": [{"transition": "(0/-1)", "above_valence_band_eV": {"HSE06": 0.58, "r2SCAN": 0.36, "r2SCAN_in_the_large_cell": 0.35}, "below_conduction_band_in_HSE06_eV": 1.65}, {"transition": "(-1/-2)", "above_valence_band_eV": {"HSE06": 0.78, "r2SCAN": 0.61, "r2SCAN_in_the_large_cell": 0.62}, "below_conduction_band_in_HSE06_eV": 1.46}, {"transition": "(-2/-3)", "above_valence_band_eV": {"HSE06": 1.1, "r2SCAN": 0.89, "r2SCAN_in_the_large_cell": 0.9}, "below_conduction_band_in_HSE06_eV": 1.13}]}, "v_P": {"stable_charges_in_HSE06": [3, 1, -1, -3], "charge_transition_levels": [{"transition": "(+3/+1)", "above_valence_band_eV": {"HSE06": 0.17, "r2SCAN": -0.11, "r2SCAN_in_the_large_cell": -0.11}, "below_conduction_band_in_HSE06_eV": 2.07}, {"transition": "(+1/-1)", "above_valence_band_eV": {"HSE06": 1.15, "r2SCAN": 0.87, "r2SCAN_in_the_large_cell": 0.87}, "below_conduction_band_in_HSE06_eV": 1.09}, {"transition": "(-1/-3)", "above_valence_band_eV": {"HSE06": 2.08, "r2SCAN": 1.74, "r2SCAN_in_the_large_cell": 1.75}, "below_conduction_band_in_HSE06_eV": 0.16}], "levels_of_metastable_charges_between": [{"transition": "(+3/+2)", "above_valence_band_eV": {"HSE06": 0.25, "r2SCAN": -0.07, "r2SCAN_in_the_large_cell": -0.06}, "below_conduction_band_in_HSE06_eV": 1.98}, {"transition": "(+2/+1)", "above_valence_band_eV": {"HSE06": 0.09, "r2SCAN": -0.16, "r2SCAN_in_the_large_cell": -0.16}, "below_conduction_band_in_HSE06_eV": 2.15}, {"transition": "(+1/0)", "above_valence_band_eV": {"HSE06": 1.31, "r2SCAN": 0.98, "r2SCAN_in_the_large_cell": 0.97}, "below_conduction_band_in_HSE06_eV": 0.93}, {"transition": "(0/-1)", "above_valence_band_eV": {"HSE06": 1.0, "r2SCAN": 0.77, "r2SCAN_in_the_large_cell": 0.76}, "below_conduction_band_in_HSE06_eV": 1.24}, {"transition": "(-1/-2)", "above_valence_band_eV": {"HSE06": 2.12, "r2SCAN": 1.75, "r2SCAN_in_the_large_cell": 1.76}, "below_conduction_band_in_HSE06_eV": 0.12}, {"transition": "(-2/-3)", "above_valence_band_eV": {"HSE06": 2.04, "r2SCAN": 1.73, "r2SCAN_in_the_large_cell": 1.73}, "below_conduction_band_in_HSE06_eV": 0.2}]}}, "states": [{"method": "HSE06, with r²SCAN's change to the finer mesh in its energy", "charge": 4, "stable_for_fermi_levels_eV": null, "net_spin_μB": 0, "structure": "A 4-fold site of Ga is empty. A 4-fold site of P is empty. The two empty sites are 2.36 Å apart. Of the host's other atoms, these have drawn together: P–P from 3.85 to 2.27 Å. Of the host's other atoms, these have drawn apart: P–Ga from 2.36 to 3.55 Å.", "energy_eV": {"HSE06": 4546.608}, "of_which_Kumagai_Oba_correction_eV": 0.972}, {"method": "HSE06, with r²SCAN's change to the finer mesh in its energy", "charge": 3, "stable_for_fermi_levels_eV": null, "net_spin_μB": 1, "structure": "A 4-fold site of Ga is empty. A 4-fold site of P is empty. The two empty sites are 2.36 Å apart. Of the host's other atoms, these have drawn together: P–P from 3.85 to 2.27 Å. Of the host's other atoms, these have drawn apart: P–Ga from 2.36 to 3.54 Å. Its largest moments, in μB, are 0.37 on P and 0.28 on P.", "energy_eV": {"HSE06": 4545.944}, "of_which_Kumagai_Oba_correction_eV": 0.522}, {"method": "HSE06, with r²SCAN's change to the finer mesh in its energy", "charge": 2, "stable_for_fermi_levels_eV": [0.0, 0.06], "net_spin_μB": 2, "structure": "A 4-fold site of Ga is empty. A 4-fold site of P is empty. The two empty sites are 2.36 Å apart. Its largest moments, in μB, are 0.55 on P, 0.42 on P and 0.41 on P.", "energy_eV": {"HSE06": 4545.142}, "of_which_Kumagai_Oba_correction_eV": 0.166, "nearest_atoms": ["P -1.97 -0.56 1.97", "P 0.56 1.97 1.98", "P -2.03 2.03 -0.62", "Ga 2.34 -2.34 0.98", "Ga -0.98 -2.34 -2.34", "Ga 2.34 0.98 -2.34"], "next_state_found": {"method": "HSE06", "higher_by_eV": {"HSE06": 0.27}, "net_spin_μB": 0, "structure": "A 4-fold site of P is empty. A 4-fold site of Ga is empty. The two empty sites are 2.36 Å apart."}}, {"method": "HSE06, with r²SCAN's change to the finer mesh in its energy", "charge": 1, "stable_for_fermi_levels_eV": [0.06, 0.35], "net_spin_μB": 1, "structure": "A 4-fold site of P is empty. A 4-fold site of Ga is empty. The two empty sites are 2.36 Å apart. Its largest moments, in μB, are 0.59 on P.", "energy_eV": {"HSE06": 4545.203}, "of_which_Kumagai_Oba_correction_eV": -0.017, "nearest_atoms": ["P 1.85 -1.94 -0.54", "P 1.86 0.54 1.94", "P -0.65 -2.05 2.05", "Ga 0.99 2.32 -2.32", "Ga -2.31 -1.00 -2.34", "Ga -2.31 2.34 1.00"], "next_state_found": {"method": "HSE06, with r²SCAN's change to the finer mesh in its energy", "higher_by_eV": {"HSE06": 0.03}, "net_spin_μB": 1, "structure": "A 4-fold site of P is empty. A 4-fold site of Ga is empty. The two empty sites are 2.36 Å apart. Its largest moments, in μB, are 0.32 on P and 0.32 on P."}}, {"method": "HSE06, with r²SCAN's change to the finer mesh in its energy", "charge": 0, "stable_for_fermi_levels_eV": [0.35, 1.0], "net_spin_μB": 0, "structure": "A 4-fold site of P is empty. A 4-fold site of Ga is empty. The two empty sites are 2.36 Å apart.", "energy_eV": {"HSE06": 4545.552}, "of_which_Kumagai_Oba_correction_eV": 0, "nearest_atoms": ["P -0.56 1.89 -1.89", "P 1.89 1.90 0.56", "P 1.89 -0.56 -1.90", "Ga -2.32 1.01 2.31", "Ga -2.32 -2.32 -1.01", "Ga 1.01 -2.32 2.32"], "next_state_found": {"method": "HSE06", "higher_by_eV": {"HSE06": 0.57}, "net_spin_μB": 2, "structure": "A 4-fold site of P is empty. A 4-fold site of Ga is empty. The two empty sites are 2.36 Å apart. Of the host's other atoms, these have drawn together: Ga–Ga from 3.85 to 2.92 Å. Its largest moments, in μB, are 0.51 on P, 0.45 on P and 0.42 on P."}}, {"method": "HSE06, with r²SCAN's change to the finer mesh in its energy", "charge": -1, "stable_for_fermi_levels_eV": null, "net_spin_μB": 1, "structure": "A 4-fold site of P is empty. A 4-fold site of Ga is empty. The two empty sites are 2.36 Å apart. Its largest moments, in μB, are 0.26 on Ga, 0.24 on Ga and 0.15 on Ga.", "energy_eV": {"HSE06": 4546.737}, "of_which_Kumagai_Oba_correction_eV": 0.22}, {"method": "HSE06, with r²SCAN's change to the finer mesh in its energy", "charge": -2, "stable_for_fermi_levels_eV": [1.0, 2.01], "net_spin_μB": 0, "structure": "A 4-fold site of P is empty. A 4-fold site of Ga is empty. The two empty sites are 2.36 Å apart.", "energy_eV": {"HSE06": 4547.544}, "of_which_Kumagai_Oba_correction_eV": 0.641, "nearest_atoms": ["Ga -1.96 1.72 0.37", "Ga -1.96 -0.37 -1.72", "P 1.91 0.54 1.90", "P 1.91 -1.90 -0.54", "P -0.56 -1.91 1.91", "Ga 0.85 2.20 -2.20"], "next_state_found": {"method": "HSE06, with r²SCAN's change to the finer mesh in its energy", "higher_by_eV": {"HSE06": 0.04}, "net_spin_μB": 0, "structure": "A 4-fold site of P is empty. A 4-fold site of Ga is empty. The two empty sites are 2.36 Å apart."}}, {"method": "HSE06, with r²SCAN's change to the finer mesh in its energy", "charge": -3, "stable_for_fermi_levels_eV": [2.01, 2.14], "net_spin_μB": 1, "structure": "A 4-fold site of P is empty. A 4-fold site of Ga is empty. The two empty sites are 2.36 Å apart. Of the host's other atoms, these have drawn together: Ga–Ga from 3.85 to 2.82 Å. Its largest moments, in μB, are 0.41 on Ga.", "energy_eV": {"HSE06": 4549.552}, "of_which_Kumagai_Oba_correction_eV": 1.255, "nearest_atoms": ["Ga 1.66 1.97 -0.32", "Ga -0.33 1.97 1.67", "P -1.90 -1.92 0.54", "P -1.90 0.56 -1.90", "P 0.55 -1.92 -1.90", "Ga 1.96 -0.61 1.95"]}, {"method": "HSE06, with r²SCAN's change to the finer mesh in its energy", "charge": -4, "stable_for_fermi_levels_eV": [2.14, 2.24], "net_spin_μB": 0, "structure": "One Ga lies between the sites, with 3 P at 2.49 to 2.74 Å and 2 Ga at 2.64 to 2.65 Å. A 4-fold site of P is empty, 1.41 Å from the Ga. A 4-fold site of Ga is empty, 3.31 Å from the Ga. A 4-fold site of Ga is empty, 1.02 Å from the Ga.", "energy_eV": {"HSE06": 4551.69}, "of_which_Kumagai_Oba_correction_eV": 2.054, "nearest_atoms": ["Ga 0.68 0.68 0.25", "Ga 1.18 -1.38 1.83", "Ga -1.39 1.19 1.83", "P -2.82 -2.82 0.68", "P -2.83 -0.34 -1.75", "P -0.33 -2.83 -1.75", "P 2.33 -0.21 -1.73", "P -0.21 2.34 -1.74", "P 2.39 2.38 0.88"]}], "search": {"charges_tried": [-6, -5, -4, -3, -2, -1, 0, 1, 2, 3, 4], "r2SCAN_relaxations_in_the_small_cell": 465, "r2SCAN_relaxations_in_the_main_cell": 78, "HSE06_relaxations": 26}, "host_crystal": {"lattice": "relaxed in r²SCAN", "primitive_cell_Å": ["2.7255 -2.7255 0.0000", "-2.7255 0.0000 -2.7255", "2.7255 2.7255 0.0000"], "atoms_Å": ["Ga 0.0000 0.0000 0.0000", "P 1.3628 -1.3628 -1.3627"], "static_permittivity_in_r2SCAN_xx_yy_zz": [11.4, 11.4, 11.4], "supercells": {"small": {"atoms": 64, "nearest_image_Å": 10.9}, "main": {"atoms": 216, "nearest_image_Å": 16.4, "matrix": [[-3, -6, -3], [-3, 0, 3], [-3, 0, -3]], "k_point": [0.23, -0.23, -0.25]}, "large": {"atoms": 512, "nearest_image_Å": 21.8}}}, "notes_on_the_results": {"notes_with_values_in_HSE06_unless_they_name_another_method": ["v_Ga–v_P(-4) has more of the host's atoms off their sites than at 0, so its further carriers may be held by the rearranged host as much as by the defect.", "v_Ga(0) has another spin within 0.1 eV, so its spin is undecided.", "In r²SCAN, at some Fermi levels, the atoms of v_Ga are lower as another defect of charge +3, which isn't counted. There: One P lies on a 4-fold site of Ga, with 3 P at 2.26 Å. A 4-fold site of P is empty, 2.29 Å from the P.", "v_Ga(+2) has a state in which atoms of the host have joined or left their sites to take the further holes, which isn't counted. It would lie under the less positive charges for a Fermi level below 0.35 eV.", "v_Ga(+3) has a state in which atoms of the host have joined or left their sites to take the further holes, which isn't counted. It would lie under the less positive charges for a Fermi level below 0.40 eV.", "v_P(-3) is metastable: in r²SCAN the same atoms are 0.50 eV lower as another defect, which isn't counted and wasn't itself searched. There: One Ga lies on a 4-fold site of P, with 3 Ga at 2.39 Å. A 4-fold site of Ga is empty, 2.23 Å from the Ga.", "In r²SCAN, at some Fermi levels, the atoms of v_P are lower as another defect of charge -3, which isn't counted. There: One Ga lies on a 4-fold site of P, with 3 Ga at 2.39 Å. A 4-fold site of Ga is empty, 2.23 Å from the Ga.", "The search of v_P(-3) was cut short, or few of its relaxations ended as this defect, so a lower state may be missing."]}, "run_times": ["search of many r²SCAN relaxations, four at a time, in the small cell, 17 runs (62 to 63 atoms): 391 to 1,890 s each on 16 vCPUs (AMD EPYC).", "r²SCAN relaxation, in the main cell, 80 runs: 4 to 14 s each on one H100.", "HSE06 band edges, in the primitive cell (2 atoms): 6 s on 32 vCPUs (AMD EPYC).", "r²SCAN band edges, in the primitive cell, 2 runs (2 atoms): 5 to 24 s each on 32 vCPUs (AMD EPYC).", "HSE06 relaxation, in the main cell, 27 runs: 10 to 45 s each on one H100.", "r²SCAN single point, in the main cell on 2×2×2 k-points, 35 runs: 7 to 14 s each on one H100.", "r²SCAN single point, in the main cell, 14 runs: 4 to 6 s each on one H100.", "r²SCAN relaxation, in the large cell, 7 runs: 11 to 31 s each on one H100."]}